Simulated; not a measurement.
{"formula": "SiO2", "space_group": "P6_322", "property": "lattice thermal conductivity", "of": {"temperature_K": 300}, "method": {"name": "harmonic phonons by finite displacements in r²SCAN", "program": "Our DFT code for the forces and phonopy 4.13 for the interpolation, with our own scripts for the force constants and sums", "known_error": "In our tests of r²SCAN, 11 of 136 crystals with a measured structure had an imaginary mode, and in 7 crystals whose lowest mode was at 20i to 73i cm⁻¹, VASP's lay within 9 cm⁻¹ of it."}, "notes": ["The remaining notes are on the crystal's structure and ground state.", "The gap in r²SCAN is typically 20 to 30% too narrow, by our tests."], "caution": "Some of these results are doubtful; see the notes after them.", "values": {"conductivity_W_per_m_K": null}, "structure": {"cell": {"a": 5.035, "c": 8.565}, "sites": [["Si", "4f", "1/3", "2/3", 0.063], ["O", "2c", "1/3", "2/3", 0.25], ["O", "6g", 0.4129, 0, 0]], "relaxed_in": "r²SCAN", "starting_structure": "a calculated one from the Materials Project"}, "ground_state": {"method": "r²SCAN", "program": "our DFT code", "energy_above_hull_meV_per_atom": 13, "magnetic_order": "none"}, "notes_on_the_results": {"notes": ["No conductivity was calculated, since the Boltzmann equation needs every phonon to be real.", "There are imaginary modes at 3 of the 4 wavevectors that were calculated. The lowest calculated mode is 56i cm⁻¹ at M. It has 92% of its kinetic energy on O. O moves furthest. So the crystal would distort at 0 K, unless zero-point motion prevents it. Heat can make such a structure stable, which harmonic phonons can't show.", "The remaining notes are on the crystal's structure and ground state.", "The crystal lies 13 meV per atom above another structure of this formula, a measured one (COD 9005017) in space group P3_221."]}, "run_times": {"this_property": ["Our DFT code, r²SCAN single point (12 atoms, 144 k-points): 12 s on 4 vCPUs (AMD EPYC).", "Our DFT code, r²SCAN single point, 30 runs: from 6 s (12 atoms, 144 k-points) to 14 s (24 atoms, 72 k-points) on 16 vCPUs (AMD EPYC), summing to 5.5 min.", "Our DFT code, r²SCAN DFPT permittivity and Born charges with their ground state (12 atoms, 75 k-points, further k-points of its own for the field's response): 9 s on 16 vCPUs (AMD EPYC).", "phonopy, phonon spectrum and thermal properties from given force constants (12 atoms): 5 s on 4 vCPUs (Intel Xeon).", "phonopy, phonon density of states from given force constants (12 atoms): 2 s on 4 vCPUs (Intel Xeon).", "Together these used 92 vCPU-minutes."]}}